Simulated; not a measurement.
{"formula": "Sr2BiNbO6", "space_group": "P4mm", "property": "refractive index and optical absorption", "method": {"name": "r²SCAN with spin–orbit coupling, by independent particles, with the shift that would give HSE06's gap without the coupling, and without excitons, local fields or phonons", "program": "dft", "known_error": "In our tests it missed 15 measured gaps of compounds of Tl, Pb or Bi by 0.4 eV on average, mostly too low, and eight refractive indices were 4% too high."}, "notes": ["Each transition is smeared by 0.1 eV, which limits how well an onset is placed.", "The onsets share the error of HSE06's gap. In our tests on 25 oxides of early transition metals to which it gave 2 to 4 eV, HSE06 missed the measured gap, mostly an edge of absorption, by 0.4 eV on average, and was usually too wide.", "The remaining notes are on the crystal's structure and ground state.", "With spin–orbit coupling a gap in r²SCAN is usually too narrow, so it needn't be nearer the real one than the gap without."], "structure": {"cell": {"a": 5.82, "c": 4.813}, "sites": [["Sr", "2c", 0.5, 0, 0], ["Bi", "1a", 0, 0, 0.4258], ["Nb", "1b", 0.5, 0.5, 0.4224], ["O", "1a", 0, 0, 0.8746], ["O", "1b", 0.5, 0.5, 0.8048], ["O", "4d", 0.2725, 0.2725, 0.3076]], "relaxed_in": "r²SCAN", "starting_structure": "a calculated one from the Alexandria database"}, "values": {"refractive_index_at_long_wavelengths": 2.15, "electronic_permittivity": 4.63, "refractive_index_at_589_nm": 2.28, "refractive_index_at_589_nm_by_polarisation": {"across c": 2.22, "along c": 2.4}, "birefringence_at_long_wavelengths": 0.09, "birefringence_at_589_nm": 0.181, "abbe_number": 8.4, "onset_of_direct_absorption_at_1_per_μm_eV": 2.75, "onset_above_band_gap_eV": 0.17, "onset_of_direct_absorption_at_10_per_μm_eV": 2.96, "direct_absorption_at_589_nm_per_μm": 0, "efficiency_of_an_ideal_solar_cell_0.5_μm_thick_by_direct_absorption_percent": 7.2}, "ground_state": {"method": "r²SCAN", "program": "dft", "energy_above_hull_meV_per_atom": 120, "magnetic_order": "none"}, "notes_on_the_results": {"notes": ["Every transition is moved up by 0.74 eV, which without the coupling would make the least direct gap 3.39 eV, as in HSE06. The coupling narrows r²SCAN's least direct gap by 0.64 eV, to 2.01 eV, which the shift makes 2.75 eV. It narrows r²SCAN's band gap by 0.53 eV, and the same change turns the 3.12 eV in HSE06 into 2.58 eV.", "The polarisations' onsets lie close together: their spread, from where one reaches 1 per μm to where all do, is 0.07 eV.", "Up to 10 eV, the mean ε₂, smoothed by 0.1 eV, has peaks of 2.3 at 3.1 eV, 5.5 at 7.0 eV and 5.4 at 8.9 eV.", "Sunlight (AM1.5G) offers 5.2 mA/cm² above the band gap of 2.58 eV, of which a film 500 nm thick on a mirror, with no reflection at its front, absorbs 3.4 by direct transitions. With only the radiative loss of a perfect absorber with that gap, a film's efficiency would be 7.2%.", "Without the coupling, by the same functional and shift, absorption would reach 1 per μm at 3.49 eV, which is 0.37 eV above its band gap of 3.12 eV; the spread between polarisations would be 0.16 eV; the index at 589 nm would be 2.20; the Abbe number would be 16.6; a film's efficiency would be 1.3%.", "HSE06's own gap with the coupling is 2.47 eV, where this spectrum takes 2.58.", "The remaining notes are on the crystal's structure and ground state.", "Another structure of this formula, one from the Materials Project in space group Pn-3, lies 42 meV per atom below the crystal.", "Without spin–orbit coupling, a wide gap in r²SCAN of an oxide of Bi is typically within about 10% of the measured edge of absorption."]}, "run_times": {"this_property": ["r²SCAN single point (10 atoms, 54 k-points): 11 s on 4 vCPUs (Intel Xeon).", "HSE06 single point with band energies (10 atoms, 54 k-points, bands at 6 k-points): 11 s on 16 vCPUs (AMD EPYC).", "r²SCAN+SOC single point with band energies (10 atoms, 54 k-points, with a search for the band edges over many further k-points): 9 s on 16 vCPUs (AMD EPYC).", "r²SCAN+SOC single point with independent-particle optics (10 atoms, 108 k-points, 13,500-point k-mesh for the optics, 182 bands): 12 min on 16 vCPUs (Intel Xeon).", "r²SCAN single point with independent-particle optics (10 atoms, 108 k-points, 13,500-point k-mesh for the optics, 91 bands): 66 s on 16 vCPUs (AMD EPYC).", "r²SCAN single point with independent-particle optics (10 atoms, 96 k-points, 48-point k-mesh for the optics, 91 bands, k·p interpolation between the k-points): 60 s on 4 vCPUs (Intel Xeon).", "Together these used 3.7 vCPU-hours."]}}